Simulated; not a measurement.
{"title": "A matched pair for the selective deposition of TiO₂: TiCl₄, with Hacac as the inhibitor, on Ru(0001) and on TiO₂", "precursor": "TiCl₄ [titanium tetrachloride]", "inhibitor": "Hacac [acetylacetone (enol)]", "co-reactant": "H₂O [water]", "series": ["Selective deposition: each precursor, after Hacac [acetylacetone (enol)], on two surfaces. The first is bare Ru(0001), and the second is amorphous TiO₂ with 4.1 OH per nm²", "Selective deposition: TiCl₄ [titanium tetrachloride], after each inhibitor, on two surfaces. The first is bare Ru(0001), and the second is amorphous TiO₂ with 4.1 OH per nm²"], "method": "Plane-wave PAW DFT, on periodic slabs. Learned potentials quenched any glass and proposed the poses and paths, and r²SCAN+rVV10 refined the lowest, so it gives the structures, bond lengths and charges. The other functionals' energies are single points on those structures, with hybrids only where the slab has a gap. A lower pose or path may exist, and only a few sorts of first reaction were searched. On a layer those were up to three sorts at what is left of the surface, and one attack on the inhibitor.", "known_errors": "Such calculations failed our test of whether they predict a measured selectivity. A kinetic rule, which we fixed beforehand, turned their energies into a call of growth on one surface, on the other, or with no selectivity. It was right for 22 of 50 published cases (44%), where always saying “no selectivity” is right for 25. Of the 25 selective cases it got 6 and had 3 backwards, and it called 9 of the other 25 selective. Where all the functionals agreed it was right for 19 of 38. On 24 further cases it got 11, as does that same guess. This tests the slabs, the energies and that rule together, and says nothing of any one energy's accuracy. The simpler comparisons of rates that are given here weren't tested themselves, and neither they nor the methods' agreement should be read as a forecast of whether or where a film grows. Each surface is one small, ideal patch, which is taken to stay as it is. A rate is that of the most reactive site that was found, however scarce, so a face with few such sites can seem as reactive as one with many. Steps, grain boundaries, dirt, later reactions, the precursor's decomposition in the gas and the growth of nuclei are left out, so a ratio of first steps' rates isn't a film's selectivity. This method's transition states missed our check against measurements: r²SCAN+rVV10 put 18 of 19, mostly of small molecules on silicon and metals, lower against the gas than experiments do, and was off by 0.38 eV on average (76% of their mean size, or 3.7 decades in a rate at 250 °C), and rev-vdW-DF2 by 0.30 eV (59%). A second check judged r²SCAN+rVV10's mean errors by pass marks that we fixed beforehand. Its measurements are mostly of small molecules, and its desorptions mostly of weakly bound ones, near 200 K. The 55 free-energy barriers to desorption from metals were 22% off, mostly too high, which passes, but is no better than guessing one value for all (rev-vdW-DF2 was 30% off, mostly too low, and misses). Without Au and Ag r²SCAN+rVV10's error is 32%, which would miss. The 31 on bare oxides and graphite were 18% off, which passes (rev-vdW-DF2 was 29% off, and misses). The 20 prefactors of desorption were 1.5 decades off, mostly too high, which only just passes, but is no better than guessing one value for all. The 16 free-energy barriers to a first reaction on metals were 26% off, mostly too low, which misses (rev-vdW-DF2 was 26% off, mostly too low, and misses). The 14 free-energy barriers to a layer's decomposition on metals were 51% off, mostly too high, which misses, and is no better than guessing one value for all (rev-vdW-DF2 was 50% off, and misses). The worst was four times too high, in a perfect layer that left its fragments no free site, and 3 more layers gave no value. The 10 chances that a precursor reacts at a collision were 4.2 decades off, too high in 8, which misses, and is no better than guessing one value for all (rev-vdW-DF2 was 4.0 decades off, too high in 8, and misses). About half of those references are our estimates from the dose that saturates a face, whereas the calculation is for its best site. The 12 chances that H₂ or CH₄ reacts at a collision with a metal were 1.6 decades off, too high in 12, which passes (rev-vdW-DF2 was 1.0 decades off, too high in 10, and passes). The 43 full layers' densities were 27% off, which misses. On metals the outcome was right for 42 of 43 molecules that react on heating, and 18 of 27 that leave whole, which misses. Another 5 of its slowest cases hadn't ended. No rate was checked for a precursor of Mo, Ru or Hf, on a native oxide, or for any precursor on a layer.", "definitions": "Energies are electronic ones, in eV, with no zero-point term. A binding energy, a top and a reaction energy count from the surface and the molecule apart, and are negative where they lie lower. A reaction's top is its highest saddle, or what stands in for one, and its products may lie higher still. Its barrier is that top above the whole molecule's bound state, as it's given. No barrier was searched between that state and the gas or a path's start, so the desorption barrier is taken as the binding's size. A reaction's values are those of the site where its path was followed, and its product may lie lower at another. A table of the fastest reaction's rates takes each method's own fastest at each temperature. But on a layer each reaction's way in from the gas was followed too, and gives the top where it's the harder step. A layer's loss counts from the intact layer, with any co-reactant apart. It's that of one of the better-held molecules, so a weaker one may go sooner, and the last ones later. A method that has no value for it is given r²SCAN+rVV10's in the fates. Those and the uptakes are a freshly dosed layer's, before any co-reactant. A star marks what is bound to the surface, and ·H a molecule or ligand that has taken up a hydrogen.", "rates": {"about": "Rates are by transition-state theory, from each named method's energies on r²SCAN+rVV10's structures, with a value for each temperature. The spread is the range of the methods' logarithms. rev-vdW-DF2 and optB88-vdW are close kin, so their agreement shows little. Gases are ideal, with their translation, rigid rotation, symmetry number and spin. Calculated vibrations are r²SCAN+rVV10's harmonic ones, of the whole molecule and of the surface's light atoms that it engages. A small imaginary one counts as real, and any under 50 cm⁻¹ is raised to that. Vibrations from the clean face are r²SCAN+rVV10's harmonic ones for the same sort of state without the inhibitor, so they leave out any entropy that crowding takes. Estimated vibrations come from a rule of ours, which turns a gas's rigid motions into soft vibrations and is fitted to calculated ones, so their prefactors are only typical ones. On 919 calculated states, most of them outside that fit, it misses the free energy's thermal part by 12% on average (about 13-fold in a rate at 280 °C), and by far more with bulky ligands, so it's shifted to match a like calculated state where there is one. Every site is taken to cover 0.2 nm², to match the calculated one, to ignore its neighbours and to trap each molecule that strikes it while it's empty. Desorption follows from that by detailed balance. “At once” marks a constant over kT/h, about 10¹³ s⁻¹, where this theory fails and no spread is given. A reaction's rate is how fast an unreacted site is converted for good, if that were its only reaction. A product can fall back until its by-product leaves, or until a further step uses it up, which is assumed to take a second. Only the time that a site spends unreacted is counted, so a rate can exceed that step's. A reaction with no barrier, whose product lies below the bound molecule, is taken straight from the gas, with no wait as that molecule, so its rate is an upper limit. A layer's group that leaves as a molecule counts as lost only once it's in the gas. An H atom that splits off an arriving molecule on a metal is assumed not to return. The rate includes the wait for a molecule, so it can't exceed the collisions, and methods that all reach that limit may still differ on the barrier. Tunnelling, other conformers and a weakly bound molecule's free gliding are left out, so the spread isn't the whole error. These are single steps on an ideal face, and not rates of growth.", "celsius": [150, 250, 350], "pressures_Pa": {"precursor": 10, "inhibitor": 100, "co-reactant": 100}}, "surfaces": {"Ru(0001)": {"is": "bare Ru(0001)", "work_function_eV": {"r²SCAN+rVV10": 5.15}}, "TiO₂": {"is": "amorphous TiO₂ with 4.1 OH per nm²", "note": "This is one patch of 1.5 nm² of one glass, whose sites differ from each other and from other patches'. It has a hollow about 5 Å deep. In r²SCAN+rVV10 its three water molecules gain 1.35, 1.05 and 0.44 eV in turn, so the last is too weakly bound to stay even in moist air, and the second would probably desorb in a hot, dry reactor.", "slab's_band_edges_from_the_vacuum_eV": {"r²SCAN+rVV10": {"highest_filled": -7.82, "lowest_empty": -4.6}, "HSE06-D3(BJ)": {"highest_filled": -8.55, "lowest_empty": -4.15}}}}, "precursor_on_the_clean_surfaces": {"Ru(0001)": {"cell": "1.01 nm², 64 atoms before the gas, 3×3 k-points and 510 eV", "whole_molecule": {"held_by": "1 bond between its Ti and the face's Ru and 6 bonds between its Cl and the face's Ru", "shortest_distances_Å": {"its Ti to the face's Ru": 2.19, "its Cl to the face's Ru": 2.5}, "its_most_stretched_bond": "Ti–Cl, by 14%", "bader_charge_of_the_bound_molecule_e": -0.73, "binding_energy_eV": {"r²SCAN+rVV10": -3.53, "rev-vdW-DF2": -2.96, "optB88-vdW": -2.89, "spread": "0.64 eV (18%)"}, "vibrations": "calculated", "desorption": {"log10_prefactor_per_second_at_250_C": 17.2, "log10_rate_constant_per_second": {"r²SCAN+rVV10": [-23.6, -15.8, -10.5], "rev-vdW-DF2": [-16.8, -10.3, -5.9], "optB88-vdW": [-16.0, -9.7, -5.4], "spread": [7.6, 6.1, 5.1]}}}, "fastest_reaction_by_r²SCAN+rVV10_at_250_C": {"equation": "TiCl₄ → TiCl₃* + Cl*", "doubts": ["Some of these results are doubtful; see the notes after them."], "sort": "scission of its Ti–Cl bond", "lengths_at_its_top_Å": {"Ti–Cl, parting": 3.26}, "bader_charge_of_the_gas's_atoms_at_its_end_e": -0.66, "reaction_energy_eV": {"r²SCAN+rVV10": -3.55, "rev-vdW-DF2": -2.99, "optB88-vdW": -2.93, "spread": "0.62 eV (17%)"}, "vibrations": "calculated", "log10_prefactor_per_second_at_250_C": 12.8, "notes_on_the_results": {"doubts": ["By r²SCAN+rVV10 at 250 °C its product mostly falls back, so its rate rests on the assumed further step, and would be higher if that is quicker, as when its parts move apart on the metal or one of them desorbs.", "One of its bonds parts where no saddle was located, so its saddle is that of another stage."]}}}, "TiO₂": {"cell": "1.46 nm², 117 atoms before the gas, 1×1 k-points and 540 eV", "doubts": ["Some of these results are doubtful; see the notes after them."], "whole_molecule": {"held_by": "2 bonds between its Ti and the face's O and 1 bond between its Cl and the face's Ti", "shortest_distances_Å": {"its Ti to the face's O": 2.02, "its Cl to the face's Ti": 2.48}, "its_most_stretched_bond": "Ti–Cl, by 22%", "bader_charge_of_the_bound_molecule_e": -0.09, "binding_energy_eV": {"r²SCAN+rVV10": -1.56, "rev-vdW-DF2": -1.23, "optB88-vdW": -1.43, "HSE06-D3(BJ)": -1.8, "ωB97M-V": -1.59, "spread": "0.57 eV (37%)"}, "vibrations": "calculated", "desorption": {"log10_prefactor_per_second_at_250_C": 17.6, "log10_rate_constant_per_second": {"r²SCAN+rVV10": [0.4, 3.7, 6.0], "rev-vdW-DF2": [4.4, 7.0, 8.7], "optB88-vdW": [2.0, 5.0, 7.0], "HSE06-D3(BJ)": [-2.4, 1.4, 4.0], "ωB97M-V": [0.1, 3.5, 5.7], "spread": [6.8, 5.6, 4.7]}}}, "fastest_reaction_by_r²SCAN+rVV10_at_250_C": {"equation": "O–H* + TiCl₄ → O–TiCl₃* + HCl", "doubts": ["Some of these results are doubtful; see the notes after them."], "sort": "exchange of its Cl with the face's O–H", "lengths_at_its_top_Å": {"O–H, parting": 1.33, "H–Cl, forming": 1.46, "Ti–O, forming": 1.98}, "reaction_energy_with_the_by_product_in_the_gas_eV": {"r²SCAN+rVV10": -0.79, "rev-vdW-DF2": -0.64, "optB88-vdW": -0.76, "HSE06-D3(BJ)": -1.06, "ωB97M-V": -0.86, "spread": "0.42 eV (53%)"}, "desorption_barrier_of_the_by_product_eV": {"r²SCAN+rVV10": 0.48, "rev-vdW-DF2": 0.38, "optB88-vdW": 0.49, "HSE06-D3(BJ)": 0.46, "ωB97M-V": 0.47, "spread": "0.11 eV (23%)"}, "vibrations": "calculated", "log10_prefactor_per_second_at_250_C": 13.1, "notes_on_the_results": {"doubts": ["One of its bonds parts where no saddle was located, so its saddle is that of another stage."]}}, "other_reactions": [{"equation": "TiCl₄ → TiCl₃* + Cl*", "r²SCAN+rVV10": {"reaction_energy_eV": -1.22}, "notes_on_the_results": {"doubts": ["At 250 °C its product mostly falls back."]}}], "notes_on_the_results": {"doubts": ["The bound molecule has a bond far longer than in the gas (Ti–Cl, by 22%), so it's only loosely called whole."]}}}, "inhibitor_on_the_clean_surfaces": {"Ru(0001)": {"cell": "1.01 nm², 64 atoms before the gas, 3×3 k-points and 540 eV", "whole_molecule": {"held_by": "4 bonds between its C and the face's Ru, 2 bonds between its O and the face's Ru and 1 bond between its H and the face's Ru", "shortest_distances_Å": {"its C to the face's Ru": 2.18, "its O to the face's Ru": 2.11, "its H to the face's Ru": 1.83}, "its_most_stretched_bond": "C–H, by 9%", "bader_charge_of_the_bound_molecule_e": -0.6, "binding_energy_eV": {"r²SCAN+rVV10": -2.17, "rev-vdW-DF2": -1.67, "optB88-vdW": -1.52, "spread": "0.65 eV (30%)"}, "vibrations": "calculated", "desorption": {"log10_prefactor_per_second_at_250_C": 20.0, "log10_rate_constant_per_second": {"r²SCAN+rVV10": [-6.1, -1.1, 2.3], "rev-vdW-DF2": [-0.2, 3.7, 6.3], "optB88-vdW": [1.5, 5.1, 7.5], "spread": [7.6, 6.2, 5.2]}}}, "fastest_reaction_by_r²SCAN+rVV10_at_250_C": {"equation": "Hacac → C₅H₇O₂* + H*, by C–H scission", "doubts": ["Some of these results are doubtful; see the notes after them."], "sort": "scission of one of its C–H bonds", "lengths_at_its_top_Å": {"C–H, parting": 1.39}, "bader_charge_of_the_gas's_atoms_at_its_end_e": -1.01, "reaction_energy_eV": {"r²SCAN+rVV10": -3.0, "rev-vdW-DF2": -2.44, "optB88-vdW": -2.28, "spread": "0.72 eV (24%)"}, "vibrations": "calculated", "notes_on_the_results": {"doubts": ["Its reaction energy is that of a lower form of the product, to which no way was calculated."]}}, "other_reactions": [{"equation": "Hacac → acac* + H*, by O–H scission", "doubts": ["Some of these results are doubtful; see the notes after them."], "r²SCAN+rVV10": {"reaction_energy_eV": -2.68}, "notes_on_the_results": {"doubts": ["Its reaction energy is that of a lower form of the product, to which no way was calculated."]}}]}, "TiO₂": {"cell": "1.46 nm², 117 atoms before the gas, 1×1 k-points and 540 eV", "whole_molecule": {"held_by": "2 bonds between its O and the face's Ti and 1 hydrogen bond between its H and the face's O", "shortest_distances_Å": {"its O to the face's Ti": 2.09, "its H to the face's O": 1.4}, "its_most_stretched_bond": "O–H, by 3%", "bader_charge_of_the_bound_molecule_e": 0.04, "binding_energy_eV": {"r²SCAN+rVV10": -1.24, "rev-vdW-DF2": -0.96, "optB88-vdW": -1.19, "HSE06-D3(BJ)": -1.18, "ωB97M-V": -1.22, "spread": "0.28 eV (23%)"}, "vibrations": "calculated", "desorption": {"log10_prefactor_per_second_at_250_C": 18.5, "log10_rate_constant_per_second": {"r²SCAN+rVV10": [4.7, 7.4, 9.1], "rev-vdW-DF2": [8.1, 10.1, 11.4], "optB88-vdW": [5.3, 7.9, 9.5], "HSE06-D3(BJ)": [5.5, 8.0, 9.7], "ωB97M-V": [4.9, 7.5, 9.3], "spread": [3.4, 2.7, 2.3]}}}, "fastest_reaction_by_r²SCAN+rVV10_at_250_C": {"equation": "OH* + Hacac → acac* + H₂O", "doubts": ["Some of these results are doubtful; see the notes after them."], "sort": "condensation of its O–H with the face's O–H group", "lengths_at_its_top_Å": {"O–H, parting": 1.11, "H–O, forming": 1.31, "Ti–O, forming": 2.32}, "reaction_energy_with_the_by_product_in_the_gas_eV": {"r²SCAN+rVV10": -0.07, "rev-vdW-DF2": 0.06, "optB88-vdW": -0.11, "HSE06-D3(BJ)": -0.06, "ωB97M-V": -0.01, "spread": "0.17 eV"}, "desorption_barrier_of_the_by_product_eV": {"r²SCAN+rVV10": 1.3, "rev-vdW-DF2": 1.12, "optB88-vdW": 1.19, "HSE06-D3(BJ)": 1.22, "ωB97M-V": 1.31, "spread": "0.19 eV (15%)"}, "vibrations": "calculated and estimated", "log10_prefactor_per_second_at_250_C": 12.9, "notes_on_the_results": {"doubts": ["Its rate has the by-product leave before the product takes its settled form. If the two go together, the reaction may last more readily than its rate says, by up to 1.6 decades in r²SCAN+rVV10 at 250 °C."]}}, "other_reactions": [{"equation": "Hacac → acac* + H*, by O–H scission", "r²SCAN+rVV10": {"reaction_energy_eV": -1.39}, "notes_on_the_results": {"doubts": ["No barrier was found.", "At 250 °C its product mostly falls back."]}}]}}, "inhibitor_layers": {"Ru(0001)": {"form": "a layer of C₅H₇O₂ from Hacac, held by C–Ru and O–Ru bonds (Hacac → C₅H₇O₂* + ½ H₂)", "molecules_in_the_cell": 4, "molecules_per_nm2": 2.5, "height_Å": 4.5, "bonds_to_the_face": {"C–Ru": {"for_each_molecule": 3.0, "mean_Å": 2.25}, "O–Ru": {"for_each_molecule": 1.8, "mean_Å": 2.17}}, "share_of_the_face_hidden_from_above": 0.89, "widest_opening_from_above_Å": 1.5, "widest_opening_with_one_missing_Å": 3.9, "energy_of_adding_the_first_eV": {"r²SCAN+rVV10": -2.35, "rev-vdW-DF2": -1.91, "optB88-vdW": -1.8, "spread": "0.55 eV (23%)"}, "loss_by_H₂O": {"equation": "C₅H₇O₂* + H₂O → Hacac + OH*", "doubts": ["Some of these results are doubtful; see the notes after them."], "note": "In r²SCAN+rVV10 its top is crossed far faster than this, and the rate is set by the escape of what leaves.", "reaction_energy_with_the_by_product_adsorbed_eV": {"r²SCAN+rVV10": -0.28, "rev-vdW-DF2": -0.18, "optB88-vdW": -0.32, "spread": "0.14 eV (50%)"}, "reaction_energy_with_the_by_product_in_the_gas_eV": {"r²SCAN+rVV10": 1.2, "rev-vdW-DF2": 0.88, "optB88-vdW": 0.81, "spread": "0.39 eV (32%)"}, "vibrations": "calculated", "log10_rate_per_molecule_per_second": {"r²SCAN+rVV10": [-5.2, -2.4, -0.5], "rev-vdW-DF2": [-1.6, -0.6, -0.2], "optB88-vdW": [-0.7, 0.1, 0.3], "spread": [4.5, 2.5, 0.8]}, "notes_on_the_results": {"doubts": ["A stretch of its way has no located saddle, and a higher one may lie there.", "The layer is crowded, in that its weakest molecule gains 1.2 eV less than a lone one in r²SCAN+rVV10. Any one molecule's loss can relieve that, so a fast loss may only thin the layer."]}}}, "TiO₂": {"form": "a layer of C₅H₇O₂ from Hacac, held by O–Ti bonds, in place of some of the face's OH (Hacac + OH* → C₅H₇O₂* + H₂O)", "doubts": ["Some of these results are doubtful; see the notes after them."], "molecules_in_the_cell": 3, "molecules_per_nm2": 2.0, "height_Å": 3.3, "bonds_to_the_face": {"O–Ti": {"for_each_molecule": 2.0, "mean_Å": 2.01}}, "share_of_the_face_hidden_from_above": 0.64, "widest_opening_from_above_Å": 4.3, "widest_opening_with_one_missing_Å": 6.5, "face's_protons_left_in_the_cell": {"O–H": 3}, "energy_of_adding_the_first_eV": {"r²SCAN+rVV10": -1.05, "rev-vdW-DF2": -0.87, "optB88-vdW": -1.04, "HSE06-D3(BJ)": -1.08, "ωB97M-V": -1.09, "spread": "0.22 eV (21%)"}, "loss_by_heat": {"equation": "C₅H₇O₂* + H* → Hacac", "doubts": ["Some of these results are doubtful; see the notes after them."], "note": "In r²SCAN+rVV10 its top is crossed far faster than this, and the rate is set by the escape of what leaves.", "reaction_energy_with_the_by_product_adsorbed_eV": {"rev-vdW-DF2": 0.27, "optB88-vdW": 0.2, "HSE06-D3(BJ)": 0.27, "ωB97M-V": 0.29}, "reaction_energy_with_the_by_product_in_the_gas_eV": {"r²SCAN+rVV10": 1.89, "rev-vdW-DF2": 1.53, "optB88-vdW": 1.81, "HSE06-D3(BJ)": 1.9, "ωB97M-V": 2.01, "spread": "0.48 eV (25%)"}, "vibrations": "calculated", "log10_rate_per_molecule_per_second": {"r²SCAN+rVV10": [-2.7, 1.3, 4.1], "rev-vdW-DF2": [1.6, 4.8, 7.0], "optB88-vdW": [-1.7, 2.1, 4.7], "HSE06-D3(BJ)": [-2.9, 1.2, 4.0], "ωB97M-V": [-4.1, 0.2, 3.1], "spread": [5.7, 4.6, 3.9]}, "notes_on_the_results": {"doubts": ["A stretch of its way has no located saddle, and a higher one may lie there.", "The layer is crowded, in that its weakest molecule gains 1.0 eV less than a lone one in r²SCAN+rVV10. Any one molecule's loss can relieve that, so a fast loss may only thin the layer."]}}, "loss_by_H₂O": {"equation": "C₅H₇O₂* + H₂O → Hacac + OH*", "doubts": ["Some of these results are doubtful; see the notes after them."], "reaction_energy_with_the_by_product_in_the_gas_eV": {"rev-vdW-DF2": 0.66, "optB88-vdW": 0.88, "HSE06-D3(BJ)": 0.85, "ωB97M-V": 0.9}, "vibrations": "calculated", "log10_rate_per_molecule_per_second": {"r²SCAN+rVV10": [-1.2, 0.4, 1.1], "rev-vdW-DF2": [0.6], "optB88-vdW": [-2.0, -0.1], "HSE06-D3(BJ)": [-1.6, 0.1], "ωB97M-V": [-2.1, -0.3, 0.6]}, "notes_on_the_results": {"doubts": ["The layer is crowded, in that its weakest molecule gains 1.0 eV less than a lone one in r²SCAN+rVV10. Any one molecule's loss can relieve that, so a fast loss may only thin the layer."]}}, "notes_on_the_results": {"doubts": ["Its first molecule's energy is -1.05 eV in r²SCAN+rVV10, where the separate calculation of its reactions on the clean face gave -0.50, at another site or in another pose or cell."]}}}, "precursor_on_a_full_layer": {"Ru(0001)": {"cell": "1.57 nm², with 156 atoms in the slab and its layer, 2×2 k-points and a cutoff of 540 eV", "whole_molecule": {"held_by": "no bond or hydrogen bond, going by distances", "shortest_distances_Å": {"its Cl to an inhibitor's H": 2.71}, "height_of_its_Ti_above_the_undisturbed_layer's_highest_heavy_atom_Å": -0.1, "bader_charge_of_the_bound_molecule_e": -0.38, "binding_energy_eV": {"r²SCAN+rVV10": -0.81, "rev-vdW-DF2": -0.66, "optB88-vdW": -0.85, "spread": "0.19 eV (23%)"}, "vibrations": "estimated", "desorption": {"log10_prefactor_per_second_at_250_C": 16.2, "log10_rate_constant_per_second": {"r²SCAN+rVV10": [7.9, 9.5, 10.6], "rev-vdW-DF2": [9.6, 10.9, 11.7], "optB88-vdW": [7.4, 9.1, 10.2], "spread": [2.2, 1.8, 1.5]}}}}, "TiO₂": {"note": "These take the layer as given, though r²SCAN+rVV10 doesn't show it to stay at 250 or 350 °C.", "cell": "1.46 nm², with 153 atoms in the slab and its layer, 1×1 k-points and a cutoff of 540 eV", "not_searched": ["The clean face's reaction TiCl₄ → TiCl₃* + Cl* wasn't searched here.", "The products of an attack at the O that anchors the inhibitor, with a ligand going to the face's Ti didn't keep their bonds as DFT relaxed them."], "whole_molecule": {"held_by": "bonding of its Ti to the face's O, bonding of its Ti to an inhibitor's O and hydrogen bonding of its Cl to the face's H", "shortest_distances_Å": {"its Cl to the face's H": 2.03, "its Ti to an inhibitor's O": 2.28, "its Ti to the face's O": 2.04}, "height_of_its_Ti_above_the_undisturbed_layer's_highest_heavy_atom_Å": -2.0, "bader_charge_of_the_bound_molecule_e": -0.16, "binding_energy_eV": {"r²SCAN+rVV10": -1.18, "rev-vdW-DF2": -0.91, "optB88-vdW": -1.2, "HSE06-D3(BJ)": -1.44, "ωB97M-V": -1.25, "spread": "0.53 eV (45%)"}, "vibrations": "estimated", "desorption": {"log10_prefactor_per_second_at_250_C": 17.6, "log10_rate_constant_per_second": {"r²SCAN+rVV10": [3.5, 6.2, 8.0], "rev-vdW-DF2": [6.6, 8.7, 10.1], "optB88-vdW": [6.0, 7.8], "HSE06-D3(BJ)": [0.4, 3.7, 5.9], "ωB97M-V": [2.7, 5.5, 7.5]}}}}}, "precursor_on_a_layer_with_one_molecule_missing": {"Ru(0001)": {"cell": "1.57 nm², with 142 atoms in the slab and its layer, 2×2 k-points and a cutoff of 540 eV", "not_searched": ["No further reaction was searched, since in the learned potential the precursor reacts freely with the face itself."], "whole_molecule": {"held_by": "bonding of its Ti to an inhibitor's O and bonding of its Cl to the face's Ru", "shortest_distances_Å": {"its Cl to the face's Ru": 2.42, "its Ti to an inhibitor's O": 2.0}, "height_of_its_Ti_above_the_undisturbed_layer's_highest_heavy_atom_Å": 1.1, "bader_charge_of_the_bound_molecule_e": -0.31, "binding_energy_eV": {"r²SCAN+rVV10": -1.43, "rev-vdW-DF2": -1.14, "optB88-vdW": -1.31, "spread": "0.29 eV (20%)"}, "vibrations": "estimated", "desorption": {"log10_prefactor_per_second_at_250_C": 17.5, "log10_rate_constant_per_second": {"r²SCAN+rVV10": [1.1, 4.3, 6.4], "rev-vdW-DF2": [4.7, 7.1, 8.8], "optB88-vdW": [2.5, 5.4, 7.4], "spread": [2.8, 2.4]}}}, "fastest_reaction_by_r²SCAN+rVV10_at_250_C": {"equation": "TiCl₄ → TiCl₃* + Cl*", "doubts": ["Some of these results are doubtful; see the notes after them."], "sort": "scission of its Ti–Cl bond", "lengths_at_its_top_Å": {"Ti–Cl, parting": 3.01}, "reaction_energy_eV": {"r²SCAN+rVV10": -2.24, "rev-vdW-DF2": -1.81, "optB88-vdW": -1.82, "spread": "0.43 eV (19%)"}, "vibrations": "from the clean face and estimated", "notes_on_the_results": {"doubts": ["Its saddle wasn't followed down to the reactants and the products.", "Its saddle comes from an annealed start. The first start gave only a constrained structure, which lay at about its product's level or under it. A lower saddle may exist."]}}}, "TiO₂": {"note": "These take the layer as given, though r²SCAN+rVV10 doesn't show it to stay at 250 or 350 °C.", "cell": "1.46 nm², with 141 atoms in the slab and its layer, 1×1 k-points and a cutoff of 540 eV", "not_searched": ["The clean face's reaction TiCl₄ → TiCl₃* + Cl* wasn't searched here."], "whole_molecule": {"held_by": "bonding of its Ti to the face's O, bonding of its Cl to the face's Ti and hydrogen bonding of its Cl to the face's H", "shortest_distances_Å": {"its Cl to the face's Ti": 2.65, "its Ti to the face's O": 1.94}, "height_of_its_Ti_above_the_undisturbed_layer's_highest_heavy_atom_Å": -2.7, "bader_charge_of_the_bound_molecule_e": -0.18, "binding_energy_eV": {"r²SCAN+rVV10": -0.95, "rev-vdW-DF2": -0.67, "optB88-vdW": -0.97, "HSE06-D3(BJ)": -1.22, "ωB97M-V": -1.0, "spread": "0.55 eV (58%)"}, "vibrations": "estimated", "desorption": {"log10_prefactor_per_second_at_250_C": 17.3, "log10_rate_constant_per_second": {"r²SCAN+rVV10": [5.8, 8.0, 9.5], "rev-vdW-DF2": [9.2, 10.8, 11.8], "optB88-vdW": [5.6, 7.9, 9.4], "HSE06-D3(BJ)": [2.6, 5.4, 7.3], "ωB97M-V": [5.3, 7.6, 9.1], "spread": [6.6, 5.4, 4.5]}}}, "fastest_reaction_by_r²SCAN+rVV10_at_250_C": {"equation": "O–H* + TiCl₄ → O–TiCl₃* + HCl", "sort": "exchange of its Cl with the face's O–H", "lengths_at_its_top_Å": {"O–H, parting": 1.27, "H–Cl, forming": 1.49, "Ti–O, forming": 1.81}, "reaction_energy_with_the_by_product_in_the_gas_eV": {"r²SCAN+rVV10": -0.4, "rev-vdW-DF2": -0.31, "optB88-vdW": -0.53, "HSE06-D3(BJ)": -0.73, "ωB97M-V": -0.57, "spread": "0.42 eV (105%)"}, "desorption_barrier_of_the_by_product_eV": {"r²SCAN+rVV10": 0.37, "rev-vdW-DF2": 0.35, "optB88-vdW": 0.39, "HSE06-D3(BJ)": 0.4, "ωB97M-V": 0.31, "spread": "0.09 eV (24%)"}, "vibrations": "calculated and from the clean face and estimated", "log10_prefactor_per_second_at_250_C": 13.1}, "other_reactions": [{"equation": "O–H* + TiCl₄ → O–TiCl₃* + HCl, at another place", "doubts": ["Some of these results are doubtful; see the notes after them."], "r²SCAN+rVV10": {"reaction_energy_with_the_by_product_in_the_gas_eV": -0.09}, "notes_on_the_results": {"doubts": ["Other bonds changed too, or an inhibitor was pushed up, and the energies include that."]}}], "notes_on_the_results": {"doubts": ["The precursor binds less strongly here than on the full layer. That layer's pose was tried here too, less the missing molecule, and did worse than there."]}}}, "comparison": {"about": "These are calculated steps on ideal slabs, and no forecast of whether or where a film grows, even where the methods agree. A rule that we built on such steps called 22 of 50 published cases of selective deposition rightly (44%), where always saying “no selectivity” gets 25. What follows comes from the same states as the rates above. The precursor's uptake is how often an empty site gains it for at least a second. Where the bound molecule stays that long, every collision is assumed to count, less any that a calculated saddle before that state turns back. Otherwise it's the collisions times the chance of its likeliest reaction that leaves its central atom there. It has a range where a product can fall back or carry that atom off, or where the whole molecule, if it ignored its neighbours, would fill most sites but leaves within a second, as the further step that uses that state up takes a second or no time. Where r²SCAN+rVV10 has a by-product leave within that second, its calculated exit is the further step, and gives no range. By our own criterion the inhibitor stays where a lone molecule takes the layer's form within 100 s at 100 Pa, and then can't return to the gas within a second. A form that loses an H to a metal, or an acidic one to a bare metallic nitride's N or a metal's adsorbed O (whose hop to the metal is assumed), stays instead unless it's over 0.2 eV uphill in free energy, with that H adsorbed or gone as H₂ at 0.1 Pa, and always where we lack the H's energy. The layer is then taken to be complete, unless heat removes one of its molecules, or takes one over the top of a scission on a metal (other than a β hydrogen's), within a second, which may only thin it, and the precursor then has no rate. Nor has it where a form that wouldn't last crosses such a top, or loses one of two fragments other than H, sooner than it returns to the gas. Otherwise, where no form stays the surface is taken to be clean, though a few molecules may still break there, and where only another form does, whose layer wasn't calculated, the precursor has no rate. A layer is full by our own cut-off on what a further molecule gains, and a missing molecule's site is as it was before the inhibitor came. Further bonds, cross-links and reactions of a molecule's leftover ligands are left out, and only a few sorts of loss were searched. A form that has given off a by-product is assumed not to return, though on a hydroxylated oxide it might, by taking a neighbouring OH's proton.", "the_inhibitor's_fate": {"Ru(0001)": {"note": "These leave out its decomposition, which has no calculated rate.", "r²SCAN+rVV10": ["stays unless it decomposes", "stays unless it decomposes", "stays unless it decomposes"], "rev-vdW-DF2": ["stays unless it decomposes", "stays unless it decomposes", "stays but may not fill its layer"], "optB88-vdW": ["stays unless it decomposes", "stays unless it decomposes", "stays but may not fill its layer"]}, "TiO₂": {"rev-vdW-DF2": ["thins or decomposes", "thins or decomposes", "thins or decomposes"], "optB88-vdW": ["stays", "thins or decomposes", "thins or decomposes"], "ωB97M-V": ["stays", "thins or decomposes", "thins or decomposes"]}}, "log10_of_the_precursor's_uptake_on_Ru(0001)_over_that_on_TiO₂": {"without the inhibitor": {"r²SCAN+rVV10": [0.0, 0.0, 0.0], "rev-vdW-DF2": [0.0, 0.0, 0.0], "optB88-vdW": [0.0, 0.0, 0.0], "spread": [0.0, 0.0, 0.0]}}, "at_250_C": {"without the inhibitor": "By r²SCAN+rVV10, on Ru(0001) the precursor binds by 3.5 eV and stays, and is assumed to be taken up at every collision, which is an upper limit, as any barrier on its way in is left out. On TiO₂ the precursor is taken up by reacting (O–H* + TiCl₄ → O–TiCl₃* + HCl), at about 10^4 s⁻¹. On TiO₂ part of that reaction's way has no calculated top, so the rate may be too high. Its calculated uptake is within tenfold on the two by all 3 methods. It's over 1 s⁻¹ on both by all 3 methods."}}}